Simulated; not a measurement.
{"formula": "ZrPd5Zn4", "space_group": "P4/mmm", "property": "plasma frequency and Fermi velocity", "method": {"name": "r²SCAN", "program": "The DFT code and BoltzTraP2 26.3.1", "known_error": "In our tests on 28 metals, its plasma frequencies missed the measured ones by 13% in the median and were mostly too high, most of all in the magnets Fe and FeSn, at 1.7 and 2.6 times the measured."}, "notes": ["The sums over the Fermi surface are at 300 K, without spin–orbit coupling. The plasma frequency is Drude's, unscreened. All electrons are taken to have one mean free path λ, which isn't calculated. Correlations that make electrons heavier are left out.", "These are the figures of the magnetic order that is given, and can change much with that order."], "caution": "Some of these results are doubtful; see the notes after them.", "structure": {"cell": {"a": 3.033, "c": 16.045}, "sites": [["Zr", "1a", 0, 0, 0], ["Pd", "1d", 0.5, 0.5, 0.5], ["Pd", "2h", 0.5, 0.5, 0.1225], ["Pd", "2h", 0.5, 0.5, 0.3124], ["Zn", "2g", 0, 0, 0.2167], ["Zn", "2g", 0, 0, 0.4059]], "relaxed_in": "r²SCAN", "starting_structure": "a calculated one from the Alexandria database"}, "values": {"plasma_frequency_eV": 5.27, "rms_fermi_velocity_1e5_m_per_s": 6.51, "resistivity_times_mean_free_path_1e-16_ohm_m2": 12.4, "lowest_plasma_frequency_eV": 4.41, "highest_plasma_frequency_eV": 5.65, "resistivity_times_mean_free_path_along_best_axis_1e-16_ohm_m2": 10.2, "resistivity_times_mean_free_path_along_worst_axis_1e-16_ohm_m2": 21.8}, "ground_state": {"method": "r²SCAN", "program": "dft", "energy_above_hull_meV_per_atom": 35, "magnetic_order": "antiferromagnetic", "kind_of_order_is_decided_in_this_method": false}, "notes_on_the_results": {"notes": ["The plasma frequency is 5.65 eV in the ab plane and 4.41 along c, with a root mean square of 5.27. On their own k-mesh, these sums have 0.37 states per eV and atom at the Fermi level.", "The resistivity times λ is 10.2 × 10⁻¹⁶ Ω m² in the ab plane and 21.8 along c, with a harmonic mean of 12.4.", "A check of the slopes at some points suggests that the interpolation makes the plasma frequency about 5% too low.", "The remaining notes are on the crystal's structure and ground state.", "The magnetic order is undecided, since the lowest states are too close to rank with confidence. DFT often gives a metal weak moments that the real one lacks, so this one's may not be real."]}, "run_times": {"this_property": ["r²SCAN single point with band energies, 63 runs (20 atoms, 288 k-points, spin-polarised): from 44 s (bands at 42 k-points) to 2.0 min (bands at 302 k-points) on 16 vCPUs (AMD EPYC), summing to 81 min.", "BoltzTraP2, band interpolation and Boltzmann transport, 5 runs (20 atoms): from 7 s (38 bands, 42 irreducible k-points) to 30 s (38 bands, 1,221 irreducible k-points) on 4 vCPUs (AMD EPYC), summing to 89 s.", "BoltzTraP2, band interpolation and Boltzmann transport, 2 runs (20 atoms, 38 bands): 90 s (3,379 irreducible k-points) and 8.4 min (8,734 irreducible k-points) on 32 vCPUs (AMD EPYC).", "Together these used 27 vCPU-hours."]}}